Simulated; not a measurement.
{"formula": "BaGaNbO5", "space_group": "C2/c", "property": "relaxed structure and formation energy", "method": {"name": "r²SCAN", "program": "dft", "known_error": "On oxides and halides in our tests, it missed measured formation enthalpies by 0.07 eV per atom and volumes by 1% on average. Its competing phases and elements may have used any of our builds. Put on one zero, their energies agreed within 0.13 meV per atom in nine of ten, but about one magnetic run in fifty ended in another state."}, "notes": ["A learned potential took the relaxation's first steps, and DFT finished it. No distortion of lower symmetry was looked for, except any that an order of spins or orbitals brings, so the crystal may be unstable against one.", "The hull is built from a list of measured and predicted phases of these elements, in the same method. Most of those were relaxed by a learned potential and then loosely by DFT, which in a few left the potential's cell as it was.", "In our tests the cohesive energies of 22 transition metals missed by 0.4 eV per atom on average, and a compound carries its elements' errors in proportion.", "A label such as O1 counts that element's sites, in the structure's order.", "The formation energy is relative to bcc Ba, α-Ga, bcc Nb and O₂ molecules.", "Our list of phases has no other structure of this formula, so none was compared.", "In a wide-gap oxide of Ti, V, Nb, Ta, Mo or W, the gap in r²SCAN is typically 0 to 15% below the measured edge of absorption, by our tests."], "caution": "Some of these results are doubtful; see the notes after them.", "values": {"formation_energy_eV_per_atom": -2.81, "energy_above_hull_meV_per_atom": 33, "cohesive_energy_eV_per_atom": 6.0, "band_gap_eV": 3.42, "gap_is_direct": false, "least_direct_gap_eV": 3.5, "density_g_per_cm3": 5.45, "volume_Å3_per_atom": 14.47, "magnetic_order": "none", "dimensions_of_bonding": 3, "is_polar": false, "nearest_neighbours_Å": {"Ga–O": 1.85, "Nb–O": 1.96, "Ba–O": 2.62}, "neighbours": {"Ba": "9 O (7 at 2.62 to 2.76 and 2 at 3.59 Å) and 1 Ga at 3.39 Å [2 more O at 3.73 Å]", "Ga": "4 O (2 at 1.85 and 2 at 1.87 Å) [GaO₄ tetrahedron, angles 104 to 112°]", "Nb": "6 O (2 at 1.96 and 4 at 2.01 Å) [NbO₆ octahedron]", "O1": "2 Nb at 1.96 Å (150° apart) and 1 Ba at 2.62 Å", "O2": "1 Ga at 1.85 Å, 1 Nb at 2.01 Å (Ga–O–Nb 129°) and 2 Ba at 2.68 and 2.76 Å", "O3": "1 Ga at 1.87 Å, 1 Nb at 2.01 Å (Ga–O–Nb 149°) and 2 Ba at 2.67 and 3.59 Å"}, "shortest_distances_of_other_pairs_Å": {"Ga–Nb": 3.49, "Ba–Nb": 3.64, "Nb–Nb": 3.78}, "lowest_mixture_of_other_formulas": [{"formula": "Ba5Nb4O15", "space_group": "P-3m1", "share_of_atoms": 0.5, "formation_energy_eV_per_atom": -3.21, "structure_is_from": "the Materials Project"}, {"formula": "Ga2O3", "space_group": "C2/m", "share_of_atoms": 0.312, "formation_energy_eV_per_atom": -2.087, "structure_is_from": "the Materials Project"}, {"formula": "BaNb2O6", "space_group": "P2_1/c", "share_of_atoms": 0.188, "formation_energy_eV_per_atom": -3.121, "structure_is_from": "the Materials Project"}], "energy_above_that_mixture_meV_per_atom": 33}, "structure": {"cell": {"a": 7.077, "b": 9.462, "c": 7.559, "beta": 113.8}, "sites": [["Ba", "4e", 0, 0.3314, 0.25], ["Ga", "4e", 0, 0.6895, 0.25], ["Nb", "4a", 0, 0, 0], ["O", "4e", 0, 0.0541, 0.25], ["O", "8f", 0.089, 0.1971, 0.5991], ["O", "8f", 0.2073, 0.4323, 0.9064]], "relaxed_in": "r²SCAN", "before_relaxation": {"source": "a calculated one from the Alexandria database", "space_group": "C2/c", "cell": {"a": 7.216, "b": 9.58, "c": 7.697, "beta": 114.5}, "sites": [["Ba", "4e", 0, 0.33, 0.25], ["Ga", "4e", 0, 0.6896, 0.25], ["Nb", "4a", 0, 0, 0], ["O", "4e", 0, 0.0528, 0.25], ["O", "8f", 0.0876, 0.1987, 0.5986], ["O", "8f", 0.2073, 0.4339, 0.9029]]}}, "notes_on_the_results": {"notes": ["In a separate calculation of its elastic constants at 0 K, a strain lowered the structure's energy, so it came out mechanically unstable. These values are for it undistorted.", "Through its 9 O, Ba shares edges with 4 Ba, 3 Ga and 4 Nb, and corners with 2 Ga and 2 Nb. Through its 4 O, Ga shares edges with 3 Ba, and corners with 2 Ba and 4 Nb. Through its 6 O, Nb shares edges with 4 Ba, and corners with 2 Ba, 4 Ga and 2 Nb (Nb–O–Nb 150°).", "No moments survive from a start with parallel spins.", "The band gap is indirect, from a point near k = (0.33, 0.05, −0.07) to Γ. The least direct gap lies at Γ. Here k is in the reciprocal axes of the conventional cell."]}, "run_times": {"relaxation_and_ground_state": ["The learned potential PET-MAD, first guess at the structure, which DFT may not use (16 atoms): 15 s on 4 vCPUs (AMD EPYC).", "r²SCAN single point (16 atoms, 45 k-points, spin-polarised): 15 s on 4 vCPUs (AMD EPYC).", "r²SCAN single point (16 atoms, 180 k-points): 9 s on 16 vCPUs (AMD EPYC).", "r²SCAN relaxation (16 atoms, 45 k-points, 5 steps): 9 s on 16 vCPUs (AMD EPYC).", "r²SCAN single point with band energies (16 atoms, 45 k-points, bands at 107 k-points): 12 s on 16 vCPUs (AMD EPYC).", "r²SCAN single point with band energies (16 atoms, 45 k-points, bands at 15 k-points): 12 s on 4 vCPUs (AMD EPYC).", "Together these used 11 vCPU-minutes."]}}